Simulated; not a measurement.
{"formula": "Ba3GeS5", "space_group": "Pnma", "property": "relaxed structure and ground state", "method": {"name": "optB88-vdW", "program": "VASP 6.6.1", "in_general": "The crystal is relaxed with density functional theory in VASP, a plane-wave PAW code, using optB88-vdW, a nonlocal van der Waals functional, with spin. DFT starts from a learned potential's guess (PET-MAD or PET-OMat) where that lies near the starting structure, and from the starting structure too where the guess goes far. A few collinear magnetic orders are tried wherever a moment survives, and the relaxation keeps the starting symmetry unless such an order lowers it. All this is at 0 K, for perfectly ordered crystals, without zero-point energy, spin–orbit coupling or a Hubbard U. VASP gives the energies, forces and stresses, and our own optimiser moves the atoms and the cell, with the stress corrected for the finite cutoff."}, "values": {"volume_Å3_per_atom": 27.68, "density_g_per_cm3": 4.3, "formation_energy_eV_per_atom": -1.774, "band_gap_eV": 1.96, "least_direct_gap_eV": 2.05, "magnetic_order": "none"}, "structure": {"cell": {"a": 12.025, "b": 9.589, "c": 8.643}, "sites": [["Ba", "4c", 0.0196, 0.25, 0.113], ["Ba", "8d", 0.1826, 0.0174, 0.578], ["Ge", "4c", 0.401, 0.25, 0.8059], ["S", "4c", 0.2171, 0.25, 0.8497], ["S", "4c", 0.2656, 0.25, 0.3182], ["S", "4c", 0.501, 0.25, 0.0208], ["S", "8d", 0.0549, 0.5585, 0.1782]], "relaxed_in": "optB88-vdW", "starting_structure": "a measured one from the Crystallography Open Database", "before_relaxation": {"space_group": "Pnma", "cell": {"a": 12.053, "b": 9.55, "c": 8.598}, "sites": [["Ba", "4c", 0.0215, 0.25, 0.1114], ["Ba", "8d", 0.1808, 0.0182, 0.5771], ["Ge", "4c", 0.4008, 0.25, 0.805], ["S", "4c", 0.2196, 0.25, 0.851], ["S", "4c", 0.2664, 0.25, 0.3186], ["S", "4c", 0.4972, 0.25, 0.0214], ["S", "8d", 0.0571, 0.5592, 0.1806]]}}, "measured": ["Measured at an unlisted temperature: a = 12.053 Å, b = 9.550 Å and c = 8.598 Å (Pan et al., Journal of Solid State Chemistry, 2014; COD 1562237). The relaxed volume is 0.7% larger. In the measured cell, the relaxed fractional coordinates put every atom within 0.05 Å of its measured place."], "notes_on_the_results": {"notes": ["Relaxed Ba₃GeS₅: space group Pnma, 36 atoms in the primitive cell, 27.68 Å³ per atom, 4.30 g/cm³", "Neighbours: Ba1 has 8 S at 3.04 to 3.45 Å [BaS₈ triangular dodecahedron]. Ba2 has 9 S at 3.24 to 3.85 Å and 1 Ge at 3.62 Å. Ge has 4 S (3 at 2.21 and 1 at 2.24 Å) [GeS₄ tetrahedron, angles 107 to 113°]. S1 and S3 have 1 Ge at 2.21 to 2.24 Å and 5 Ba at 3.17 to 3.45 Å. S2 has 6 Ba at 3.11 to 3.45 Å. S4 has 1 Ge at 2.21 Å and 5 Ba at 3.04 to 3.85 Å.", "Formation energy: −1.774 eV per atom, from bcc Ba (space group Im-3m), Ge (space group Fd-3m) and orthorhombic S₈ (space group Fddd).", "Magnetism: no moments survive from a start with parallel spins.", "Band gap (optB88-vdW): 1.96 eV, indirect, from Γ to a point near k = (0, 0, 0.42). The least direct gap is 2.05 eV, at a point near k = (0, 0, 0.31). Here k is in the reciprocal axes of the conventional cell."]}, "run_times": {"this_calculation": ["The learned potential PET-MAD, first guess at the structure, which DFT may not use (36 atoms): 13 s on 4 vCPUs (AMD EPYC).", "VASP, optB88-vdW single point, 2 runs (36 atoms): 2.9 min (8 k-points, spin-polarised, light settings) and 5.4 min (24 k-points) on 32 vCPUs (AMD EPYC).", "The learned potential PET-OMat, finite-difference Hessian to precondition DFT's relaxation (36 atoms): 18 s on 4 vCPUs (AMD EPYC).", "VASP, optB88-vdW relaxation (36 atoms, 8 k-points, 4 steps): 15 min on 32 vCPUs (Intel Xeon).", "VASP, optB88-vdW single point with band energies (36 atoms, 12 k-points, bands at 70 k-points): 19 min on 32 vCPUs (AMD EPYC).", "Together these used 22 vCPU-hours."]}}